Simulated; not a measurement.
{"formula": "Ca3PBr3", "space_group": "I4_132", "property": "relaxed structure and formation energy", "method": {"name": "r²SCAN+rVV10", "program": "our DFT code"}, "notes": ["A learned potential took the relaxation's first steps, and DFT finished it. No distortion of lower symmetry was looked for, except any that an order of spins or orbitals brings, so the crystal may be unstable against one.", "The hull is built from a list of measured and predicted phases of these elements, in the same method. Most of those were relaxed by a learned potential and then loosely by DFT, which in a few left the potential's cell as it was.", "The formation energy is relative to fcc Ca, black P (measured enthalpies usually start from red P or else from white P, which lies higher) and solid Br₂.", "The gap in r²SCAN+rVV10 is typically 20 to 30% too narrow, by our tests."], "structure": {"cell": {"a": 11.709}, "sites": [["Ca", "24g", 0.125, 0.1159, 0.3659], ["P", "8a", 0.125, 0.125, 0.125], ["Br", "24h", 0.125, 0.3772, 0.8728]], "relaxed_in": "r²SCAN+rVV10", "before_relaxation": {"source": "a guess, made by putting other elements into another crystal's structure, and relaxing or resizing it with learned potentials", "space_group": "I4_132", "cell": {"a": 11.871}, "sites": [["Ca", "24g", 0.125, 0.1142, 0.3642], ["P", "8a", 0.125, 0.125, 0.125], ["Br", "24h", 0.125, 0.3733, 0.8767]]}}, "values": {"formation_energy_eV_per_atom": -2.053, "energy_above_hull_meV_per_atom": 0, "cohesive_energy_eV_per_atom": 4.14, "band_gap_eV": 2.33, "gap_is_direct": false, "least_direct_gap_eV": 2.37, "density_g_per_cm3": 3.24, "volume_Å3_per_atom": 28.67, "magnetic_order": "none", "dimensions_of_bonding": 3, "is_polar": false, "nearest_neighbours_Å": {"Ca–P": 2.82, "Ca–Br": 2.96}, "neighbours": {"Ca": "2 P at 2.82 Å and 4 Br (2 at 2.96 and 2 at 3.04 Å) [CaP₂Br₄ octahedron, angles 85 to 94°]", "P": "6 Ca at 2.82 Å", "Br": "4 Ca (2 at 2.96 and 2 at 3.04 Å)"}, "shortest_distances_of_other_pairs_Å": {"Ca–Ca": 3.84}, "lowest_mixture_of_other_formulas": [{"formula": "Ca4PBr5", "space_group": "C2/m", "share_of_atoms": 0.714, "formation_energy_eV_per_atom": -2.124, "structure_is_from": "Alexandria"}, {"formula": "Ca2PBr", "space_group": "R-3m", "share_of_atoms": 0.286, "formation_energy_eV_per_atom": -1.808, "structure_is_by_analogy": true}], "energy_above_that_mixture_meV_per_atom": -20}, "notes_on_the_results": {"notes": ["Through its 2 P and 4 Br, Ca shares edges with 9 Ca, and corners with 4 Ca (Ca–P/Br–Ca 176 to 177°).", "An estimate puts this formula's other structure higher. It rests on a stored DFT result in ABINIT's r²SCAN, shifted by a fit to the scale of our DFT code's r²SCAN+rVV10. Only the shift depends on a structure that a learned potential relaxed. The nearest is in space group Pm-3m, and is estimated to lie about 20 meV per atom higher.", "The relaxed crystal is itself among the listed phases, one built by analogy with a form of Ca₃PI₃.", "No moments survive from a start with parallel spins.", "The band gap is indirect, from H to Γ. The least direct gap lies at Γ."], "on_the_method": {"known_error": "On compounds with a large volume per atom in our tests, it missed measured formation enthalpies by 0.06 eV per atom and volumes by 1.7% on average. Its competing phases and elements may have used any of our builds. Put on one zero, their energies agreed within 0.13 meV per atom in nine of ten, but about one magnetic run in fifty ended in another state."}}, "run_times": {"relaxation_and_ground_state": ["The learned potential PET-MAD, first guess at the structure, which DFT may not use (28 atoms): 10 s on 4 vCPUs (AMD EPYC).", "Our DFT code, r²SCAN+rVV10 single point, 2 runs (28 atoms): 16 s (4×4×4 k-mesh) and 23 s (3×3×3 k-mesh, spin-polarised) on 16 vCPUs (Intel Xeon).", "Our DFT code, r²SCAN+rVV10 relaxation (28 atoms, 3×3×3 k-mesh, 5 steps): 15 s on 16 vCPUs (Intel Xeon).", "Our DFT code, r²SCAN+rVV10 single point with band energies, 2 runs (28 atoms, 3×3×3 k-mesh): 15 s (bands at 8 k-points) and 22 s (bands at 4 k-points) on 16 vCPUs (Intel Xeon).", "Together these used 25 vCPU-minutes."]}}